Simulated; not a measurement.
{"formula": "Zn2AlSb(OH)12", "space_group": "P-3", "property": "orbital make-up of the electronic states", "method": {"name": "r²SCAN+rVV10, with Löwdin's projections of the states", "program": "our DFT code", "known_error": "In our tests on 61 crystals, our DFT code and VASP agreed within 0.05 eV on a centre and 1 point on a share nine times in ten, but another choice of orbitals often changes a share by 10 to 60% of itself, and typically moves a centre by 0.1 eV, or by 0.3 for an early metal's d and 0.7 for a metal's p."}, "notes": ["Our DFT code projects the states on free atoms' orbitals, made orthogonal by Löwdin's method, and our own script averages over energy, so counts and shares are approximate.", "A shell's centre is the mean energy of the middle 80% of its filled states, over all its element's atoms, and its marks are the means around their 10% and 90% points. Its count includes its share of the bonds, so a formally empty shell has one too.", "What a shell has below the lowest energy that is counted, as in the 2s bands of N, O and F, is left out, so its count can be short.", "In our tests against measurement (in arXiv:1505.05245 and arXiv:2007.11150), r²SCAN put the d states of Zn and Cd 1.6 to 3.2 eV too high.", "Energies are from the valence-band top, and states are counted down to −12 eV, or −17 for Zn 3d and Sb 5s. A shell may have gaps between its marks, so its centre is a mean and needn't be a level. Weight in a distant band can pull a mark far out, and the centre too.", "The shares of the highest filled and the lowest empty state are means over any states that are degenerate with them. Those within 0.3 eV can differ, since a flatter band nearby can outweigh that state.", "The rest of the states lies in shells that aren't named, such as most elements' outer s, or in no orbital, as between the atoms. Most metals' empty p shells aren't projected on, so their neighbours' counts and shares take in part of that weight.", "These states are calculated without spin–orbit coupling, which would split Sb 5p.", "The remaining notes are on the crystal's structure and ground state.", "The gap in r²SCAN+rVV10 is typically 20 to 30% too narrow, by our tests."], "structure": {"cell": {"a": 5.361, "c": 9.74}, "sites": [["Zn", "2d", "1/3", "2/3", 0.0096], ["Al", "1a", 0, 0, 0], ["Sb", "1b", 0, 0, 0.5], ["O", "6g", 0.0045, 0.3071, 0.8983], ["O", "6g", 0.1315, 0.3398, 0.6198], ["H", "6g", 0.0325, 0.3118, 0.7992], ["H", "6g", 0.12, 0.6578, 0.6142]], "relaxed_in": "r²SCAN+rVV10", "starting_structure": "a calculated one from the Materials Project"}, "values": {"filled_shells": {"Zn 3d": {"electrons_per_atom": 10.0, "centre_eV": -3.87, "lower_mark_eV": -5.1, "upper_mark_eV": -1.9}, "Al 3p": {"electrons_per_atom": 0.7, "centre_eV": -4.83, "lower_mark_eV": -7.2, "upper_mark_eV": -1.8}, "Sb 5s": {"electrons_per_atom": 0.7, "centre_eV": -9.59, "lower_mark_eV": -10.2, "upper_mark_eV": -7.1}, "Sb 5p": {"electrons_per_atom": 1.1, "centre_eV": -6.04, "lower_mark_eV": -7.6, "upper_mark_eV": -3.4}, "O 2p": {"electrons_per_atom": 5.1, "centre_eV": -3.55, "lower_mark_eV": -7.1, "upper_mark_eV": -1.2}, "H 1s": {"electrons_per_atom": 0.3, "centre_eV": -6.44, "lower_mark_eV": -7.9, "upper_mark_eV": -3.9}}, "shares_within_0.3_eV_of_the_valence_band_top_percent": {"O 2p": 81, "Zn 3d": 17, "the rest": 1}, "shares_within_0.3_eV_of_the_conduction_band_bottom_percent": {"Sb 5s": 26, "H 1s": 24, "O 2p": 18, "Al 3p": 1, "the rest": 31}, "shares_of_the_highest_filled_state_percent": {"O 2p": 82, "Zn 3d": 17, "the rest": 1}, "shares_of_the_lowest_empty_state_percent": {"H 1s": 26, "Sb 5s": 24, "O 2p": 14, "the rest": 36}}, "ground_state": {"method": "r²SCAN+rVV10", "program": "our DFT code", "energy_above_hull_meV_per_atom": 4, "magnetic_order": "none"}, "run_times": {"this_property": ["Our DFT code, r²SCAN+rVV10 single point with density of states (28 atoms, 108 k-points, 864-point k-mesh for the density of states): 35 s on 16 vCPUs (Intel Xeon)."]}}